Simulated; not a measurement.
{"formula": "CaTiS3", "space_group": "Pnma", "property": "Seebeck coefficient against doping and temperature", "of": {"carriers": "electrons"}, "method": {"name": "Boltzmann equation at a constant relaxation time, on r²SCAN's bands with spin–orbit coupling", "program": "The DFT code and BoltzTraP2 26.3.1", "known_error": "In our tests on 18 doped crystals with gaps under 1 eV in r²SCAN, it missed 76 measured coefficients by 24 μV/K in the median, and nine in ten by under 100. Our checks add no k-points between the lines that a note describes, so a value can occasionally be off by several times what they show, above all where many bands cross near an edge, as in a supercell."}, "notes": ["Each mass is that of one parabolic band with as many electrons and the same conductivity or Seebeck coefficient. Those are of the electrons alone, and count the undoped crystal's own among them.", "The values without an axis are for grains of all orientations side by side.", "While one sign of carrier conducts, the coefficient depends on how the relaxation time changes with energy, and not on its length. The second set of values has scattering in proportion to the density of states, which in doped crystals missed measurements by more, nearly always falling short, and sometimes had the wrong sign.", "The highest power factor is sought among the dopings of 10¹⁷ to 10²¹ per cm³ that give the coefficient the carriers' own sign, and leave the Fermi level within 0.5 eV of the gap.", "Doping only moves the Fermi level in the static crystal's bands, which is crude at 10²¹ per cm³. Phonon drag and polarons are left out, and whether the crystal can be so doped or so heated isn't calculated."], "caution": "Some of these results are doubtful; see the notes after them.", "values": {"net_doping_per_cm3": [1e+18, 1e+19, 1e+20, 1e+21], "seebeck_coefficient_microvolt_per_K": {"300 K": [-582, -384, -194, -54], "600 K": [-491, -465, -272, -99], "900 K": [-111, -338, -315, -133]}, "seebeck_coefficient_with_scattering_by_density_of_states_microvolt_per_K": {"300 K": [-501, -309, -145, -33], "600 K": [27, -396, -223, -66], "900 K": [185, -13, -257, -94]}, "seebeck_coefficient_by_axis_microvolt_per_K": {"a": {"300 K": [-591, -394, -204, -61], "600 K": [-536, -478, -285, -107], "900 K": [-173, -375, -326, -139]}, "b": {"300 K": [-574, -377, -185, -45], "600 K": [-473, -452, -259, -88], "900 K": [-101, -323, -302, -123]}, "c": {"300 K": [-583, -386, -197, -57], "600 K": [-464, -469, -277, -103], "900 K": [-58, -311, -319, -137]}}, "conductivity_over_relaxation_time_1e18_per_ohm_m_s": {"300 K": [0.063, 0.62, 6.0, 47], "600 K": [0.07, 0.53, 5.2, 43], "900 K": [0.49, 0.68, 4.6, 39]}, "conductivity_over_relaxation_time_by_axis_1e18_per_ohm_m_s": {"a": {"300 K": [0.057, 0.57, 5.6, 52], "600 K": [0.068, 0.54, 5.3, 48], "900 K": [0.47, 0.7, 4.9, 44]}, "b": {"300 K": [0.083, 0.82, 7.8, 50], "600 K": [0.085, 0.64, 6.2, 46], "900 K": [0.57, 0.78, 5.1, 41]}, "c": {"300 K": [0.048, 0.48, 4.6, 38], "600 K": [0.056, 0.42, 4.1, 36], "900 K": [0.43, 0.57, 3.7, 33]}}, "undoped_seebeck_coefficient_microvolt_per_K": {"300 K": 14, "600 K": -51, "900 K": -73}, "undoped_seebeck_coefficient_with_scattering_by_density_of_states_microvolt_per_K": {"300 K": 785, "600 K": 361, "900 K": 200}, "undoped_seebeck_coefficient_by_axis_microvolt_per_K": {"a": {"300 K": -130, "600 K": -140, "900 K": -135}, "b": {"300 K": null, "600 K": -34, "900 K": -63}, "c": {"300 K": 103, "600 K": 15, "900 K": -18}}, "undoped_conductivity_over_relaxation_time_1e18_per_ohm_m_s": {"300 K": 8.6e-05, "600 K": 0.046, "900 K": 0.49}, "undoped_conductivity_over_relaxation_time_by_axis_1e18_per_ohm_m_s": {"a": {"300 K": 6.9e-05, "600 K": 0.04, "900 K": 0.46}, "b": {"300 K": 0.00012, "600 K": 0.057, "900 K": 0.56}, "c": {"300 K": 7.3e-05, "600 K": 0.04, "900 K": 0.43}}, "undoped_carriers_of_each_sign_per_cm3": {"300 K": 620000000000000.0, "600 K": 4.1e+17, "900 K": 5.6e+18}, "fermi_level_above_the_conduction_band_bottom_eV": {"300 K": [-0.1, -0.04, 0.03, 0.17], "600 K": [-0.26, -0.15, -0.02, 0.16], "900 K": [-0.32, -0.26, -0.1, 0.13]}, "conductivity_mass_in_electron_masses": {"300 K": [0.45, 0.45, 0.47, 0.61], "600 K": [0.53, 0.53, 0.54, 0.65], "900 K": [0.61, 0.61, 0.62, 0.72]}, "seebeck_mass_in_electron_masses": {"300 K": [2.0, 2.0, 2.0, 1.8], "600 K": [1.9, 1.9, 1.9, 1.8], "900 K": [1.8, 1.8, 1.8, 1.7]}, "highest_power_factor_over_relaxation_time_1e10_W_per_m_K2_s": {"300 K": 24, "600 K": 51, "900 K": 74}, "doping_at_that_power_factor_per_cm3": {"300 K": 2e+20, "600 K": 4e+20, "900 K": 6e+20}, "seebeck_coefficient_at_that_power_factor_microvolt_per_K": {"300 K": -154, "600 K": -163, "900 K": -170}, "gap_of_these_bands_eV": 0.52}, "structure": {"cell": {"a": 6.78, "b": 9.247, "c": 6.36}, "sites": [["Ca", "4c", 0.0926, 0.25, 0.4681], ["Ti", "4a", 0, 0, 0], ["S", "4c", 0.4818, 0.25, 0.6086], ["S", "8d", 0.192, 0.5535, 0.6859]], "relaxed_in": "r²SCAN", "starting_structure": "a calculated one from the Alexandria database"}, "ground_state": {"method": "r²SCAN", "program": "dft", "energy_above_hull_meV_per_atom": 66, "magnetic_order": "none"}, "notes_on_the_results": {"notes": ["The undoped crystal's own electrons and holes change the coefficient by 10 μV/K or more up to 10¹⁸ per cm³ at 600 K and up to 10¹⁹ at 900 K, and the second set's often at heavier doping and lower temperature too. Those values hang on the gap, and on giving electrons and holes the same relaxation time. r²SCAN usually makes a gap too narrow. HSE06 gives these bands a gap of 1.00 eV.", "The bands have a gap of 0.52 eV, against a gap of 0.54 eV without spin–orbit coupling.", "Within 0.3 eV of their bottom, the conduction bands have minima at Γ (one valley), at the zone-boundary point k = (0.5, 0, 0.5) (one valley, shared by 2 bands, 0.02 eV higher), at Γ (one valley, 0.04 eV higher), at Γ (one valley, 0.10 eV higher) and further off at other points. Here k is in the reciprocal axes of the conventional cell. Valleys with a barrier of under 15 meV between them count as one. Where two bands cross, the interpolation can make the crossing look like a valley.", "The sums count the calculated bands' states within 1.2 eV of the band edges, with BoltzTraP2's limit on the Fermi function's argument (fd._FD_XMAX) set to 60. For the second set, our script finds the mean squared velocity at each energy in bins of 0.005 meV, on up to eight randomly shifted k-meshes.", "BoltzTraP2 interpolated the bands from 817 k-points that symmetry leaves distinct, and misses further points near the edges by about 1 meV. The crystal's lattice planes lie up to 9.2 Å apart, so each k-point near a band edge was put on a line of 12 across the zone, at right angles to those planes. As a check, the sums were repeated with lines of half as many, and with a Fourier series that is smoother from one line to the next, each time with other random shifts. That changes the given tables of Seebeck coefficients and conductivities by 5% or less, with a coefficient's size taken as at least 86 μV/K and at most 500. Any that it changes by over 5%, or doesn't give, is null, as is an axis's coefficient wherever its conductivity is. So is any mass or power factor that rests on one, or itself changes by over 10%, or whose best doping isn't settled.", "The undoped values hang on the gap, and the coefficient above all on the assumption that electrons and holes have the same relaxation time. At 600 and 900 K the two sets disagree even in its sign, so the bands alone don't settle it. At 300 K they hold only for a perfect crystal, since a real one's defects can outnumber so few carriers.", "The remaining notes are on the crystal's structure and ground state.", "At its size, the gap in r²SCAN is typically 20 to 40% too narrow, by our tests, and can be under half the real one."]}, "run_times": {"this_property": ["r²SCAN+SOC single point with band energies, 4 runs (20 atoms, 72 k-points): from 13 s (bands at 15 k-points) to 3.5 min (bands at 181 k-points) on 16 vCPUs, summing to 7.6 min.", "r²SCAN+SOC single point with band energies, 3 runs (20 atoms, 72 k-points): from 3.3 min (bands at 179 k-points) to 5.2 min (bands at 178 k-points) on 16 vCPUs (Intel Xeon), summing to 13 min.", "BoltzTraP2, band interpolation and Boltzmann transport, 3 runs (20 atoms, 21 bands): from 12 s to 40 s (both of those: 817 irreducible k-points) on 4 vCPUs (AMD EPYC), summing to 72 s.", "BoltzTraP2, band interpolation and search for valleys (20 atoms, 21 bands, 288 irreducible k-points): 9 s on 4 vCPUs (Intel Xeon).", "Together these used 5.6 vCPU-hours."]}}